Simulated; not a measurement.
{"formula": "BaTiTeO6", "space_group": "P-31c", "property": "lattice thermal conductivity", "of": {"temperature_K": 300}, "method": {"name": "the phonons' Boltzmann equation with three-phonon, four-phonon and isotope scattering, and wave-like tunnelling between branches, on forces from r²SCAN", "program": "The DFT code, phono3py 4.13 and FourPhonon 1.3, with our own scripts for the force constants", "known_error": "In our test of r²SCAN near 300 K on 44 crystals that are bonded in three dimensions, it lay typically 13% above single crystals' measured values and 50% above polycrystals', and one in ten was off by a factor of 2."}, "notes": ["The crystal is taken as perfectly ordered, and any mixing of its elements on one kind of site, as in a solid solution, would usually lower the conductivity, and greatly if their masses differ widely.", "The conductivity is a mean over directions, for the perfect lattice as it is at 0 K, whether or not that survives to this temperature.", "The force constants were fitted to the forces in 78 randomly displaced supercells, with Born charges found by perturbation theory with r²SCAN.", "The strongest bonds set the cubic forces' share, which says little of a loosely held atom.", "The carriers' medians are weighted by the heat that each mode carries, and that of the free path needn't be the product of the other two. These medians follow whichever modes still carry the heat, so more scattering can raise them.", "Branches are counted from the lowest at each wavevector.", "The phonons' mesh has 405 wavevectors, and a listed mode's share of the heat is that of all its equivalent wavevectors together. The modes nearest Γ also stand for the longer waves that the mesh misses, so their shares, and those of the lowest frequencies, depend on the mesh.", "Tunnelling between branches is in the conductivity, and is left out of the shares of the heat and of the medians.", "Wavevectors q are in the reciprocal axes of the conventional cell.", "The values leave out spin–orbit coupling.", "The remaining notes are on the crystal's structure and ground state.", "In a wide-gap oxide of Ti, V, Nb, Ta, Mo or W, the gap in r²SCAN is typically 0 to 15% below the measured edge of absorption, by our tests."], "caution": "Some of these results are doubtful; see the notes after them.", "structure": {"cell": {"a": 5.233, "c": 11.494}, "sites": [["Ba", "2b", 0, 0, 0], ["Ti", "2c", "1/3", "2/3", 0.25], ["Te", "2d", "2/3", "1/3", 0.25], ["O", "12i", 0.0058, 0.3938, 0.6548]], "relaxed_in": "r²SCAN", "starting_structure": "a calculated one from the Alexandria database"}, "values": {"conductivity_W_per_m_K": 4.8, "conductivity_by_axis_W_per_m_K": {"a": 5.5, "b": 5.5, "c": 3.3}, "isotopically_pure_conductivity_W_per_m_K": 4.8, "conductivity_in_100_nm_grains_W_per_m_K": 3.6, "conductivity_by_axis_within_one_100_nm_grain_W_per_m_K": {"a": 4.3, "b": 4.3, "c": 2.2}, "frequency_below_which_heat_is_carried_in_100_nm_grains_cm-1": {"50%": 69, "90%": 235}, "percent_of_heat_by_the_lowest_three_branches_in_100_nm_grains": 42, "lattice_thermal_diffusivity_mm2_per_s": 2.4, "isochoric_heat_capacity_MJ_per_m3_K": 2.04, "heat_carriers": {"median_free_path_nm": 21, "median_speed_km_per_s": 2.6, "median_lifetime_ps": 9.3, "percent_of_heat_capacity_that_carries_half_the_heat": 2.3}, "frequency_below_which_heat_is_carried_cm-1": {"50%": 58, "90%": 179}, "percent_of_heat_by_frequency_cm-1": {"0 to 50": 28, "50 to 100": 50, "100 to 150": 8, "150 to 200": 5, "200 to 250": 2, "250 to 300": 1, "300 to 350": 2, "over 350": 3}, "percent_of_heat_by_branch": {"1": 16, "2": 15, "3": 19, "4": 11, "5": 9, "6": 5, "7 to 54": 25}, "modes_that_carry_the_most_heat": [{"branch": 3, "at": "q = (1/9, 0, 0)", "equivalent_wavevectors": 6, "frequency_cm-1": 51, "speed_km_per_s": 5.7, "lifetime_ps": 22, "percent_of_heat": 7.1}, {"branch": 4, "at": "q = (1/9, 0, 1/5)", "equivalent_wavevectors": 12, "frequency_cm-1": 56, "speed_km_per_s": 5.3, "lifetime_ps": 12, "percent_of_heat": 5.0}, {"branch": 3, "at": "q = (0, 0, 1/5)", "equivalent_wavevectors": 2, "frequency_cm-1": 27, "speed_km_per_s": 4.6, "lifetime_ps": 90, "percent_of_heat": 4.3}, {"branch": 1, "at": "q = (1/9, 0, 1/5)", "equivalent_wavevectors": 12, "frequency_cm-1": 27, "speed_km_per_s": 3.0, "lifetime_ps": 26, "percent_of_heat": 3.7}, {"branch": 2, "at": "q = (1/9, 0, 1/5)", "equivalent_wavevectors": 12, "frequency_cm-1": 30, "speed_km_per_s": 3.3, "lifetime_ps": 20, "percent_of_heat": 3.4}, {"branch": 2, "at": "q = (1/9, 0, 0)", "equivalent_wavevectors": 6, "frequency_cm-1": 29, "speed_km_per_s": 3.5, "lifetime_ps": 13, "percent_of_heat": 1.6}, {"branch": 1, "at": "q = (1/9, 0, 2/5)", "equivalent_wavevectors": 12, "frequency_cm-1": 35, "speed_km_per_s": 2.9, "lifetime_ps": 14, "percent_of_heat": 1.5}, {"branch": 5, "at": "q = (1/9, 0, 2/5)", "equivalent_wavevectors": 12, "frequency_cm-1": 66, "speed_km_per_s": 4.0, "lifetime_ps": 7.3, "percent_of_heat": 1.4}], "heat_capacity_weighted_anharmonic_linewidth_percent_of_frequency": 1.7, "cubic_forces_at_classical_thermal_displacements_percent_of_harmonic": 14, "four_phonon_percent_of_heat_carrying_phonons_scattering": 6, "tunnelling_percent_of_conductivity": 5}, "ground_state": {"method": "r²SCAN", "program": "dft", "energy_above_hull_meV_per_atom": 0, "magnetic_order": "none"}, "notes_on_the_results": {"notes": ["The conductivity would be 6% higher without four-phonon scattering, and unchanged in the relaxation-time approximation.", "Our own correction for the longest sound waves, which phono3py's mesh samples poorly, gives 10% of the conductivity.", "The grains' walls are taken to scatter every phonon. The conductivity in grains includes 0.25 W/(m K) of tunnelling, which was calculated again with the walls' scattering added to the modes' widths. The values by axis within one grain include tunnelling.", "Tunnelling isn't calculated again for the mean values without four-phonon scattering and with one isotope of each element, but is held at 0.25 W/(m K).", "By the fitted force constants, the lowest optical mode at Γ is 61 cm⁻¹, moving the atoms mostly perpendicular to c, with 47% of its kinetic energy on Te, 35% on O and 17% on Ti; and the lowest mode of the waves that double the cell, at M, is 36 cm⁻¹, moving the atoms mostly perpendicular to c, with 60% of its kinetic energy on Ba, 17% on O and 14% on Te. Under 40 cm⁻¹ the fit can be off by tens of cm⁻¹, and can hide a weak instability. A mode can be low because its atoms are heavy, so these shares needn't show which atom is held most loosely.", "A separate calculation of its harmonic spectrum, by frozen waves, found no imaginary mode at its own wavevectors."]}, "run_times": {"this_property": ["Drawing of randomly displaced supercells: 2 s on 4 vCPUs (Intel Xeon).", "r²SCAN single point, 60 runs: from 6 s (90 atoms, 2 k-points) to 27 s (90 atoms, 2×2×2 k-mesh) on 16 vCPUs (AMD EPYC), summing to 11 min.", "r²SCAN single point, 22 runs: from 13 s (54 atoms, 3 k-points) to 32 s (54 atoms, 6 k-points) on 4 vCPUs (AMD EPYC), summing to 8.3 min.", "r²SCAN DFPT permittivity and Born charges with their ground state (18 atoms, 48 k-points, further k-points of its own for the field's response): 18 s on 16 vCPUs (AMD EPYC).", "phono3py and FourPhonon, phonon Boltzmann transport with three-phonon scattering and randomly sampled four-phonon processes, after a fit of force constants to given forces (18 atoms, 405 three-phonon q-points): 3.8 min on 16 vCPUs (AMD EPYC).", "Together these used 4.7 vCPU-hours."]}}